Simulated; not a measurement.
{"formula": "SrSeO3", "space_group": "P2_1/c", "property": "point defect", "of": {"defect": "N on O's site", "site": ["O", "4e", 0.3539, -0.0628, 0.7657]}, "method": {"name": "r²SCAN+rVV10 supercell at one k-point, searched from several starting structures in PBEsol, relaxed in VASP, given its energies by single points in our DFT code, corrected for its size, and set against HSE06's band edges", "program": "VASP 6.6.1 for the supercells' structures, with our DFT code for their energies, our DFT code for the band edges and the permittivity, and pydefect 0.10.1 for the correction", "known_error": "Twenty-four acceptors' levels were 0.26 eV from measured ones on average, and mostly too deep; formation energies were 0.5 eV off for Schottky and Frenkel pairs, nearly all in halides, and a like calculation of neutral oxygen vacancies was 0.8 eV off. All those tests but the oxygen vacancies' had VASP's energies for the supercells, and not our DFT code's. The cells weren't relaxed again in our DFT code, which would usually change the energies only slightly. A capture's relaxation and emission peak are more sensitive to that."}, "notes": ["Charges from +3 to −1 were calculated, in a supercell of 80 atoms whose images lie 11.4 Å apart. There, at one mean-value k-point, away from Γ, VASP relaxed 18 defect structures with PBEsol, and then, with r²SCAN+rVV10, the best at each charge that the defect held. A relaxation stops, often at its first step in the second functional, once it is predicted to gain under 4 meV more in the first or 8 meV in the second, and that gain is counted. One that runs out of steps may have up to 50 meV left. The size correction (after Kumagai and Oba) uses a static permittivity of 9.1 to 16.7 by axis. Of three sites it is on the one that is lowest at a charge of −1, by 0.03 and 0.12 eV in PBEsol. Its other charges were started only there, and on another site its levels may differ.", "N₂ and O₂ are taken as no richer than at 1000 K and 1 bar, and all else is at 0 K.", "The remaining notes are on the crystal's structure and ground state.", "The gap in r²SCAN+rVV10 is typically 20 to 30% too narrow, by our tests."], "caution": "Some of these results are doubtful; see the notes after them.", "structure": {"cell": {"a": 5.706, "b": 6.486, "c": 8.132, "beta": 95.38}, "sites": [["Sr", "4e", 0.1454, 0.215, 0.1746], ["Se", "4e", 0.3424, 0.6927, 0.0823], ["O", "4e", 0.0966, 0.6584, 0.5973], ["O", "4e", 0.3539, -0.0628, 0.7657], ["O", "4e", 0.2296, 0.5087, 0.9479]], "relaxed_in": "r²SCAN+rVV10", "starting_structure": "a calculated one from the Alexandria database"}, "values": {"host_band_gap_eV": 5.89, "stable_charges": null, "transition_levels": [{"charges": "+3/+2", "above_valence_band_eV": null, "below_conduction_band_eV": null}, {"charges": "+2/+1", "above_valence_band_eV": null, "below_conduction_band_eV": null}, {"charges": "+1/0", "above_valence_band_eV": null, "below_conduction_band_eV": null}, {"charges": "0/-1", "above_valence_band_eV": 2.03, "below_conduction_band_eV": 3.86}], "formation_energy_with_fermi_level_at_valence_band_top_eV": {"+3": null, "+2": null, "+1": null, "0": 3.94, "-1": 5.98}, "formation_energy_with_fermi_level_in_mid_gap_eV": 3.03, "growth_for_these_energies": {"favours_the_defect": "most", "chemical_potentials_from_elements_at_0_K_eV": {"N": -1.03, "O": -1.81}, "in_equilibrium_with": ["N₂ gas at 1000 K and 1 bar", "solid SrSe from the Materials Project"]}, "unpaired_electrons": {"+3": null, "+2": null, "+1": null, "0": 1, "-1": 0}, "capture_of_a_carrier": {"charge_before": 0, "captures": "electron", "zero_phonon_line_eV": 3.86, "relaxation_energy_eV": null, "mean_phonon_energy_meV": null, "huang_rhys_factor": null, "classical_barrier_to_nonradiative_capture_eV": null, "emission_peak_if_radiative_eV": null, "emission_width_at_300_K_eV": null}}, "ground_state": {"method": "r²SCAN+rVV10", "program": "our DFT code", "energy_above_hull_meV_per_atom": 71, "magnetic_order": "none"}, "notes_on_the_results": {"notes": ["Aligned by the mean electrostatic potential, HSE06's valence-band top lies 0.63 eV below r²SCAN+rVV10's, and its conduction-band bottom 0.45 eV above r²SCAN+rVV10's, whose gap is 4.81 eV with the supercell's settings. Unless it is said below, a deep level stays put while those edges move, so its depth changes by that edge's shift.", "The formation energies and levels are from single points in our DFT code with r²SCAN+rVV10, at the same k-point, on the structures that VASP relaxed: the perfect cell's and the defect's at charges of +3, +2, +1, 0 and −1. The elements' energies are our DFT code's too, as the chemical potentials are. The structures, the spins, the orbitals that decide which states count and the relaxation that follows a capture are VASP's. So are r²SCAN's own gap and band edges above, and the energy by which the perfect crystal traps a carrier, which therefore compares only roughly with the energies here.", "At a charge of −1, it has 1 Se at 1.71 Å, where O had 1 Se at 1.71 Å. At a charge of 0, with one unpaired electron and 76% of the atoms' spin on one N, it has 1 Se at 1.79 Å, where O had 1 Se at 1.71 Å. At a charge of +1, it has 1 Se at 1.67 Å, where O had 1 Se at 1.71 Å, and one O atom has moved 1.5 Å off its site. At a charge of +2, with one unpaired electron and 90% of the atoms' spin on one N and one O, it has 1 O at 1.33 Å and 1 Se at 1.90 Å, where O had 1 Se at 1.71 Å, and lies 0.5 Å off the site, and one O atom has moved 1.1 Å towards the defect's site. At a charge of +3, it has 1 O at 1.22 Å, where O had 1 Se at 1.71 Å (of which 1 Se is now 1.99 Å away), and lies 0.8 Å off the site, and one O atom has moved 1.3 Å towards the defect's site.", "At a charge of 0 the defect can capture an electron from the conduction-band bottom, which frees 3.86 eV. The energy that the atoms then give to phonons is too sensitive to the small forces that were left on the initial structure, so it isn't given, and nor is what follows from it. Any error in HSE06's gap passes into these energies. The electron is taken from its band's edge, though by this method it first traps itself in this crystal, by 1.50 eV, which would lower the zero-phonon line by as much.", "At a charge of +3 at least one starting structure didn't settle, or rearranged the whole cell, and is left out.", "By this method, the last hole at a charge of +3 is bound hardly more deeply, if at all, than one that traps itself in the perfect crystal, which gains 0.68 eV with its self-interaction avoided. So it may belong or pass to the host, and that charge may not be stable. The charges +2 and +1 came out stable by no more than this method's error, so they may not all be stable. Only the nearest neighbours are listed, so longer bonds may be left out. HSE06 often makes so wide a gap too narrow, by a few tenths of an eV or, in the widest, by over 2 eV, so levels may lie further from one edge or both than is given, and one just inside the true gap may be missed. The edges' error also passes into the formation energies of charged states, and of those with a shallow or localised carrier.", "With two or more holes, this defect may have a lower structure than the search found, since the atoms around it can then bond or move in more ways than were tried. So the values that this is likeliest to change aren't given, and the others are for the structures that were found.", "The remaining notes are on the crystal's structure and ground state.", "The crystal's relaxation moved far from the starting structure.", "The crystal's strongest bonds, judged by their lengths, formed layers before its relaxation, and now form a three-dimensional network.", "The crystal lies 71 meV per atom above another structure of this formula, a measured one (COD 2213989) in space group P2_1/m."]}, "run_times": {"this_property": ["Our DFT code, r²SCAN single point (20 atoms, 36 k-points): 25 s on 4 vCPUs (Intel Xeon).", "Our DFT code, r²SCAN single point (20 atoms, 126 k-points): 17 s on 16 vCPUs (Intel Xeon).", "Our DFT code, r²SCAN single point with band energies (20 atoms, 36 k-points, bands at 94 k-points): 16 s on 16 vCPUs (Intel Xeon).", "Our DFT code, r²SCAN single point with band energies, 2 runs (20 atoms): 23 s (60 k-points, bands at 4 k-points) and 28 s (36 k-points, bands at 10 k-points) on 4 vCPUs (Intel Xeon).", "Our DFT code, HSE06 single point (20 atoms, 24 k-points): 51 s on 16 vCPUs (Intel Xeon).", "Our DFT code, r²SCAN DFPT Γ-point phonons, permittivity and Born charges with their ground state (20 atoms, 36 k-points, further k-points of its own for the field's response): 45 s on 16 vCPUs (Intel Xeon).", "pydefect, finite-size charge corrections, 21 runs: 1 to 2 s each on 4 vCPUs, summing to 39 s.", "Our DFT code, r²SCAN+rVV10 single point, 6 runs (80 atoms, 1 k-point): from 48 s (spin-polarised) to 85 s (charged cell) on 4 vCPUs (Intel Xeon), summing to 6.9 min.", "Our DFT code, r²SCAN+rVV10 single point with band energies (20 atoms, 60 k-points, bands at 4 k-points): 40 s on 4 vCPUs (Intel Xeon).", "Its runs, timed or not, include those on the perfect crystal, and any on an element, but not those behind its hull of competing phases."]}}